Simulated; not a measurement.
{"what": "The passage of one Pd atom through graphene with a four-atom hole (one C and its three neighbours) whose 6 rim atoms each carry one H.", "series": ["Metals through graphene with a four-atom hole (one C and its three neighbours) whose 6 rim atoms each carry one H (the metal changes)", "Pd through openings in graphene (the opening changes)"], "method": "Plane-wave PAW DFT in our DFT code, with a smooth cutoff about 510 eV, Gaussian smearing of 0.05 eV, a dipole correction and a search for lower electronic states at each minimum and top. Structures, and every value that names no other method, are from r²SCAN+rVV10 on a shifted 2×2 k-mesh, at its own lattice constant. The values of HSE06+rVV10, rev-vdW-DF2, RPBE are single points at those structures, and not their own minima or saddles. HSE06's rVV10 has our DFT code's own fitted damping. RPBE has no dispersion. Each value under energies includes the change that r²SCAN+rVV10 gave on a shifted 4×4 k-mesh. The periodic cell is neutral, with one guest, and the sheet free-standing, with no substrate, metal film or field. Energies are static, with no zero-point or thermal terms, and with collinear spin and no spin–orbit coupling.", "search": "The learned potential PET-MAD-S 1.6 proposed the structures: it dropped the atom on up to ten spots of each face (or of one, where they're alike) and put it at 16 random places in the sheet, all within 3.0 Å of the defect's middle, and relaxed 3 ways through, of which 1 had its minima relaxed in DFT. The minima and tops given here were then relaxed in r²SCAN+rVV10, with every atom free and the cell fixed, the tops by a climbing elastic band. The atom was also dropped into the widest channel in r²SCAN+rVV10 itself. The path is the lowest over all those hops, which may be joined through copies by symmetry. Hops that looked far lower than the highest weren't climbed. No path was tried on which the atom stays behind in place of one of the sheet's, so a lower route may exist.", "lab_check": "The barriers are unchecked, as we found no measured one for a metal's passage through a known opening. Against related measurements, mostly on supported sheets or bulk crystals, r²SCAN+rVV10 missed two of our marks. Taking a top under the free atom's energy plus 0.3 eV as passable, it gave 4 of 5 reported outcomes (3 of them inferred with DFT's help), but not the only one that was blocked, Au at bilayer silica. For K on graphene it gave a binding 46% (0.46 eV) stronger, and a height just over 7% lower, than those on graphite, against marks of 25% and 7%. It met our marks on 6 bond lengths in graphene's holes (1.2% off on average; 4 are EXAFS fits of N-doped carbon powders) and on adatoms' sites and magnetism (5 of 6 right, but not Co's site).", "known_errors": "The search can miss a lower path or minimum. A second one, with other random starts and twice the effort, moved 5 of 58 random cases' barriers by over 0.1 eV: one down by 0.4 eV (53%), and four up by 8 to 14%. Another learned potential led DFT to a barrier over 0.1 eV lower in 2 of 27 (by 4 to 5%), and to such a deeper minimum in 1 of 28 (by 7% of its binding). Cells about twice as large moved 10 barriers by 0.05 eV on average (1.5% of their mean, but 45% of the smallest), and their binding energies by up to 7%, though the cases that depend most on the k-mesh weren't among them. In 4 cases VASP, on the same structures, differed by up to 0.02 eV in the barrier (at most 8%) and up to 0.13 eV in the binding energy (29% of that one).", "definitions": "A minimum counts if the guest has pulled none of the sheet's atoms from its place and lies within 3.8 Å of the defect's axis, or else only where no other was found. A landing is the lowest such one that an atom dropped from that side relaxed into, which can lie within the sheet, or at which the proposed paths stopped at over 0.5 Å from the middle on that side, if the way from there has the same top. A barrier is the path's top over that landing, so it leaves out the energy to get away again afterwards. The binding energy is the free atom's and the empty sheet's, less that of the deepest minimum that counts, which needn't lie on the path. A height is over the sheet's middle plane, as that lies about the atom. The solid metal is fcc Pd.", "empty_sheet": {"cell": "C68H6", "unstrained_lattice_constant_A": 2.455, "faces_are_alike": true, "widest_straight_channel_radius_to_the_nuclei_A": 1.66, "buckling_A": 1.85, "cell_moment_muB": {"r²SCAN+rVV10": 2.0, "HSE06+rVV10": 2.0, "rev-vdW-DF2": 2.0, "RPBE": 2.0}, "work_function_of_the_upper_face_eV": 4.23, "about": "This is the lowest form that was found from starts near the plain cut. One whose atoms have hopped to other sites could be lower.", "largest_move_as_the_opening_relaxed_A": 1.59}, "free_atom_moment_muB": {"r²SCAN+rVV10": 0.0, "HSE06+rVV10": 0.0, "rev-vdW-DF2": 0.0, "RPBE": 0.0}, "outcome": "In r²SCAN+rVV10 the opening holds the atom 0.8 eV more tightly than the perfect sheet does, so getting away costs more than passing.", "energies": {"barrier_from_above_eV": {"r²SCAN+rVV10": 0.48, "HSE06+rVV10": 0.54, "rev-vdW-DF2": 0.48, "RPBE": 0.46}, "binding_energy_eV": {"r²SCAN+rVV10": 2.31, "HSE06+rVV10": 1.84, "rev-vdW-DF2": 2.19, "RPBE": 1.32}, "top_over_the_free_atom_eV": {"r²SCAN+rVV10": -1.83, "HSE06+rVV10": -1.3, "rev-vdW-DF2": -1.7, "RPBE": -0.87}, "deepest_minimum_over_the_solid_metal_eV": {"r²SCAN+rVV10": 2.13}, "top_over_the_solid_metal_eV": {"r²SCAN+rVV10": 2.61}, "deepest_minimum_over_an_adatom_on_the_perfect_sheet_eV": {"r²SCAN+rVV10": -0.79, "HSE06+rVV10": -0.65, "rev-vdW-DF2": -0.88, "RPBE": -0.67}, "top_over_an_adatom_on_the_perfect_sheet_eV": {"r²SCAN+rVV10": -0.31, "HSE06+rVV10": -0.12, "rev-vdW-DF2": -0.4, "RPBE": -0.21}}, "agreement": {"barrier_from_above": "The 4 functionals span 0.08 eV (17% of r²SCAN+rVV10's value), and agree on the sign.", "binding_energy": "The 4 functionals span 0.99 eV (43% of r²SCAN+rVV10's value), and agree on the sign.", "top_over_the_free_atom": "The 4 functionals span 0.96 eV (52% of r²SCAN+rVV10's value), and agree on the sign."}, "rates": {"about": "log₁₀ of the passages a second of an atom at the upper landing, by Arrhenius's law with an assumed, and not calculated, attempt frequency of 10¹³ per second. It leaves out getting away on the far side, and the atom's leaving by easier ways.", "at_100_C": {"r²SCAN+rVV10": 6.5, "HSE06+rVV10": 5.7, "rev-vdW-DF2": 6.5, "RPBE": 6.8, "spread_in_decades": 1.1}, "at_400_C": {"r²SCAN+rVV10": 9.4, "HSE06+rVV10": 9.0, "rev-vdW-DF2": 9.4, "RPBE": 9.6, "spread_in_decades": 0.6}}, "landing_from_above": {"height_A": 0.85, "nearest_neighbours_A": {"C": [2.05, 2.05]}, "guest_hirshfeld_moment_muB": 0.0, "guest_bader_charge_e": 0.23, "largest_move_of_a_sheet_atom_A": 2.09, "cell_moment_muB": {"r²SCAN+rVV10": 0.0, "HSE06+rVV10": 0.0, "rev-vdW-DF2": 0.0, "RPBE": 0.0}, "work_function_of_the_upper_face_eV": 4.21}, "top_of_the_path": {"height_A": -0.76, "nearest_neighbours_A": {"H": [2.02], "C": [2.12, 2.19, 2.26]}, "guest_hirshfeld_moment_muB": 0.0, "guest_bader_charge_e": 0.3, "largest_move_of_a_sheet_atom_A": 1.21, "cell_moment_muB": {"r²SCAN+rVV10": 0.0, "HSE06+rVV10": 0.0, "rev-vdW-DF2": 0.0, "RPBE": 0.0}, "work_function_of_the_upper_face_eV": 4.03, "energy_of_bending_the_sheet_alone_eV": 0.79}, "path": {"about": "From above to below, in r²SCAN+rVV10, without the finer mesh. Energies count from the landing from above, and the images' include the smearing's entropy.", "steps": [{"minimum_eV": 0.0, "height_A": 0.85, "nearest_neighbours_A": {"C": [2.05, 2.05]}}, {"hop": "climbed", "top_eV": 0.55, "images_height_A": [0.85, 0.65, -0.08, -0.76, -0.85], "images_eV": [0.0, 0.51, 0.31, 0.55, 0.08], "images_cell_moment_muB": [0, 0, 0, 0, 0], "its_dips_relaxed": [{"minimum_eV": 0.31, "height_A": -0.08, "nearest_neighbours_A": {"C": [2.04, 2.05]}}]}, {"minimum_eV": 0.0, "height_A": -0.85, "nearest_neighbours_A": {"C": [2.05, 2.05]}}], "crosses_this_far_from_the_axis_A": 0.8, "higher_paths_tops_eV": [0.62]}, "structures": {"about": "Cartesian positions in Å, from r²SCAN+rVV10, of the guest and of 24 of the sheet's atoms about its way.", "cell": [[14.728, 0.0, 0.0], [-7.364, 12.755, 0.0], [0.0, 0.0, 14.0]], "empty": ["C -1.37 2.21 0.92", "C -1.26 3.55 0.54", "C 1.23 -2.29 -0.92", "C 2.45 -2.87 -0.54", "C 2.52 0.05 -0.02", "C 3.68 -0.70 -0.20", "C 1.30 2.16 0.02", "C 2.51 1.45 0.00", "C -0.01 4.25 0.35", "C 1.24 3.54 0.20", "C -3.67 -0.69 0.25", "C -3.65 -2.11 0.00", "C -2.43 -2.83 -0.25", "C -2.55 0.05 0.67", "C -3.72 2.15 0.33", "C -2.54 1.46 0.68", "C -1.23 -2.23 -0.67", "C -0.01 -2.93 -0.68", "H -1.23 -1.19 -0.97", "H -1.65 -0.47 0.97", "H -0.54 1.70 1.38", "H 0.41 1.59 -0.18", "H 1.58 -0.44 0.17", "H 1.20 -1.31 -1.38"], "landing_from_above": ["Pd 0.98 -0.56 0.34", "C -1.32 2.18 0.73", "C -1.25 3.53 0.39", "C 1.18 -2.23 -0.83", "C 2.47 -2.87 -0.53", "C 2.53 0.09 -0.83", "C 3.72 -0.70 -0.53", "C 1.31 2.21 -0.45", "C 2.51 1.50 -0.46", "C 0.00 4.24 0.20", "C 1.23 3.55 -0.02", "C -3.68 -0.69 0.40", "C -3.67 -2.12 0.21", "C -2.46 -2.85 -0.01", "C -2.55 0.06 0.73", "C -3.73 2.15 0.38", "C -2.52 1.46 0.65", "C -1.26 -2.24 -0.45", "C -0.05 -2.92 -0.46", "H -1.28 -1.23 -0.82", "H -1.64 -0.45 1.01", "H -0.43 1.64 1.01", "H 0.43 1.72 -0.83", "H 2.10 -0.09 -1.82", "H 1.12 -1.77 -1.82"], "top_of_the_path": ["Pd -0.82 0.56 -0.33", "C -1.42 2.19 1.00", "C -1.26 3.57 0.58", "C 1.24 -2.23 -0.79", "C 2.46 -2.84 -0.45", "C 2.59 0.03 0.34", "C 3.70 -0.70 -0.05", "C 1.39 2.14 0.59", "C 2.57 1.43 0.32", "C 0.00 4.24 0.48", "C 1.26 3.52 0.44", "C -3.69 -0.70 0.15", "C -3.66 -2.11 -0.09", "C -2.43 -2.82 -0.31", "C -2.59 0.03 0.72", "C -3.74 2.15 0.22", "C -2.62 1.47 0.71", "C -1.23 -2.21 -0.71", "C 0.01 -2.89 -0.66", "H -1.27 -1.22 -1.18", "H -1.96 -0.51 1.42", "H -0.83 1.85 1.84", "H 0.62 1.52 1.01", "H 1.68 -0.47 0.64", "H 1.22 -1.19 -1.10"]}, "run_times": ["relaxation with r²SCAN+rVV10 in our DFT code (2 atoms): 4 s on 8 vCPUs (AMD EPYC).", "starting structures, relaxed by the learned potential PET-MAD-S 1.6 (74 atoms): 132 s on 4 vCPUs (AMD EPYC).", "r²SCAN+rVV10 relaxations in our DFT code, with searches for lower electronic states, 20 runs (74 to 75 atoms): 131 to 831 s each on 16 vCPUs (AMD EPYC).", "a search for resting places and paths, by the learned potential PET-MAD-S 1.6 (75 atoms): 650 s on 8 vCPUs (AMD EPYC).", "r²SCAN+rVV10 climbing elastic band in our DFT code, with a search for lower electronic states at its top, 4 runs (75 atoms): 431 to 831 s each on 16 vCPUs (AMD EPYC).", "single points in our DFT code, with searches for lower electronic states, by r²SCAN+rVV10, rev-vdW-DF2, RPBE, 4 runs (1 to 75 atoms): 225 to 476 s each on 16 vCPUs (AMD EPYC).", "HSE06+rVV10 single point in our DFT code, started from r²SCAN+rVV10's, with searches for lower electronic states, 4 runs (1 to 75 atoms): 22 to 47 s each on one H200.", "single points in our DFT code, with searches for lower electronic states, by r²SCAN+rVV10 (74 atoms): 175 s on 16 vCPUs (AMD EPYC).", "r²SCAN+rVV10 relaxation of the solid metal in our DFT code (1 atoms): 19 s on 8 vCPUs (AMD EPYC)."]}